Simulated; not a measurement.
{"formula": "Sr4Zr3O10", "space_group": "I4/mmm", "property": "Seebeck coefficient against doping and temperature", "of": {"carriers": "holes"}, "method": {"name": "Boltzmann equation at a constant relaxation time, on HSE06's bands with spin–orbit coupling, as our own script fitted them to its levels and r²SCAN's", "program": "The DFT code and BoltzTraP2 26.3.1", "known_error": "In our only tests with gaps over 1 eV in r²SCAN, on three oxides and TiCoSb, whose gaps reach 2.2 eV, it fell short of all 14 measured coefficients, typically by a third. Our checks add no k-points between the lines that a note describes, so a value can occasionally be off by several times what they show, above all where many bands cross near an edge, as in a supercell."}, "notes": ["Each mass is that of one parabolic band with as many holes and the same conductivity or Seebeck coefficient.", "The values without an axis are for grains of all orientations side by side.", "While one sign of carrier conducts, the coefficient depends on how the relaxation time changes with energy, and not on its length. The second set of values has scattering in proportion to the density of states, which in doped crystals missed measurements by more, nearly always falling short, and sometimes had the wrong sign.", "Doping only moves the Fermi level in the static crystal's bands, which is crude at 10²¹ per cm³. Phonon drag and polarons are left out, and whether the crystal can be so doped or so heated isn't calculated.", "The remaining notes are on the crystal's structure and ground state.", "The gap in r²SCAN is typically 20 to 30% too narrow, by our tests."], "caution": "Some of these results are doubtful; see the notes after them.", "structure": {"cell": {"a": 4.142, "c": 29.234}, "sites": [["Sr", "4e", 0, 0, 0.2958], ["Sr", "4e", 0, 0, 0.4302], ["Zr", "2a", 0, 0, 0], ["Zr", "4e", 0, 0, 0.1428], ["O", "4c", 0, 0.5, 0], ["O", "4e", 0, 0, 0.071], ["O", "4e", 0, 0, 0.2138], ["O", "8g", 0, 0.5, 0.1413]], "relaxed_in": "r²SCAN", "starting_structure": "a calculated one from the Alexandria database"}, "values": {"net_doping_per_cm3": [1e+18, 1e+19, 1e+20, 1e+21], "seebeck_coefficient_microvolt_per_K": {"300 K": [630, 433, 246, 122], "600 K": [759, 561, 366, 187], "900 K": [817, 619, 421, 230]}, "seebeck_coefficient_with_scattering_by_density_of_states_microvolt_per_K": {"300 K": [550, 352, null, 60], "600 K": [680, 482, 289, 136], "900 K": [752, 554, 358, 179]}, "seebeck_coefficient_by_axis_microvolt_per_K": {"a": {"300 K": [653, 456, 270, 138], "600 K": [777, 578, 382, 197], "900 K": [824, 626, 428, 234]}, "c": {"300 K": [null, null, null, null], "600 K": [null, null, null, null], "900 K": [null, null, null, null]}}, "conductivity_over_relaxation_time_1e18_per_ohm_m_s": {"300 K": [0.013, 0.12, 1.2, 8.6], "600 K": [0.009, 0.09, 0.89, 8.1], "900 K": [0.0079, 0.079, 0.79, 7.5]}, "conductivity_over_relaxation_time_by_axis_1e18_per_ohm_m_s": {"a": {"300 K": [0.011, 0.11, 1.0, 8.9], "600 K": [0.0092, 0.092, 0.91, 8.8], "900 K": [0.0085, 0.085, 0.85, 8.3]}, "c": {"300 K": [null, null, null, null], "600 K": [null, null, null, null], "900 K": [null, null, null, null]}}, "fermi_level_below_the_valence_band_top_eV": {"300 K": [-0.13, -0.07, 0.0, 0.09], "600 K": [-0.33, -0.21, -0.08, 0.05], "900 K": [-0.54, -0.37, -0.19, 0.01]}, "conductivity_mass_in_electron_masses": {"300 K": [2.2, 2.3, 2.4, 3.3], "600 K": [3.1, 3.1, 3.2, 3.5], "900 K": [3.6, 3.6, 3.6, 3.8]}, "seebeck_mass_in_electron_masses": {"300 K": [2.9, 2.9, 3.1, 4.6], "600 K": [3.9, 3.9, 4.0, 4.3], "900 K": [4.1, 4.1, 4.1, 4.1]}, "highest_power_factor_over_relaxation_time_1e10_W_per_m_K2_s": {"300 K": 13, "600 K": 28, "900 K": 40}, "doping_at_that_power_factor_per_cm3": {"300 K": 1e+21, "600 K": 1e+21, "900 K": 1e+21}, "seebeck_coefficient_at_that_power_factor_microvolt_per_K": {"300 K": 122, "600 K": 187, "900 K": 230}, "gap_of_these_bands_eV": 4.78}, "ground_state": {"method": "r²SCAN", "program": "dft", "energy_above_hull_meV_per_atom": 40, "magnetic_order": "none"}, "notes_on_the_results": {"notes": ["The bands are r²SCAN's, corrected by a fit to HSE06's own levels at 36 k-points. Near the edges the fit misses a point that is left out of it by about 7 meV, on average.", "The bands have a gap of 4.78 eV, against a gap of 3.82 eV in r²SCAN with spin–orbit coupling.", "The sums count the calculated bands' states within 1.2 eV of the band edges, with BoltzTraP2's limit on the Fermi function's argument (fd._FD_XMAX) set to 60. For the second set, our script finds the mean squared velocity at each energy in bins of 0.005 meV, on up to eight randomly shifted k-meshes.", "BoltzTraP2 interpolated the bands from 158 k-points that symmetry leaves distinct, and misses further points near the edges by about 2 meV. The crystal's lattice planes lie up to 14.6 Å apart, so each k-point near a band edge was put on a line of 12 across the zone, at right angles to those planes. As a check, the sums were repeated with lines of half as many, and with a Fourier series that is smoother from one line to the next, each time with other random shifts. That changes the given tables of Seebeck coefficients and conductivities by 5% or less, with a coefficient's size taken as at least 86 μV/K and at most 500. Any that it changes by over 5%, or doesn't give, is null, as is an axis's coefficient wherever its conductivity is. So is any mass or power factor that rests on one, or itself changes by over 10%, or whose best doping isn't settled.", "The highest power factor is sought among the dopings of 10¹⁷ to 10²¹ per cm³ that give the coefficient the carriers' own sign, and leave the Fermi level within 0.5 eV of the gap. At 300, 600 and 900 K it is still rising at one of those limits.", "The remaining notes are on the crystal's structure and ground state.", "Another structure of this formula, one from the Materials Project in space group Pbca, lies 35 meV per atom below the crystal."]}, "run_times": {"this_property": ["r²SCAN+SOC single point with band energies, 4 runs (17 atoms, 49 k-points): from 10 s (bands at 30 k-points) to 21 s (bands at 53 k-points) on 16 vCPUs, summing to 60 s.", "Gaussian-process model of a hybrid's correction to the bands, 3 runs: 1 to 2 s each on 4 vCPUs (AMD EPYC), summing to 4 s.", "HSE06+SOC single point with band energies, 3 runs (17 atoms, 25 k-points, light settings): from 1.8 min (bands at 9 k-points) to 3.2 min (bands at 12 k-points) on 16 vCPUs (Intel Xeon), summing to 7.3 min.", "r²SCAN+SOC single point with band energies, 2 runs (17 atoms, 49 k-points): 49 s (bands at 57 k-points) and 53 s (bands at 56 k-points) on 16 vCPUs (Intel Xeon).", "BoltzTraP2, band interpolation and Boltzmann transport, 3 runs (17 atoms, 21 bands): from 24 s (158 irreducible k-points) to 30 s (93 irreducible k-points) on 4 vCPUs (AMD EPYC), summing to 82 s.", "Together these used 2.8 vCPU-hours."]}}